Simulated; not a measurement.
{"formula": "CrW2Se4S2", "space_group": "Pc", "property": "magnetic ground state among collinear orders", "method": {"name": "r²SCAN+rVV10", "program": "dft", "known_error": "On metals of V to Ni other than oxides and halides in our tests, it told rightly whether a magnet has a net moment or is an antiferromagnet in 82 of 96, made strong magnets' net moments 14% too large on average, and gave moments to 13 of 22 that have no magnetic order. Its competing phases and elements may have used any of our builds. Put on one zero, their energies agreed within 0.13 meV per atom in nine of ten, but about one magnetic run in fifty ended in another state."}, "notes": ["The moments are spins alone, and a site's is that within a sphere whose radius is about 0.4 of its atom's shortest bond.", "A label such as S1 counts that element's sites, in the structure's order.", "The values with spin–orbit coupling rest on a further run, with no atom moved and the spins started along c. All the others leave it out.", "Plain r²SCAN's moments in the antiferromagnetic metals that we tested were about right where the measured ones are large, but 1 to 2 μB too high where those are about 2 μB or less. Plain r²SCAN also gives moments, small or large, to many metals that have no magnetic order.", "Without a U, r²SCAN+rVV10 can turn an insulating sulfide or selenide with moments into a metal, as r²SCAN did GaV₄S₈ in our tests, though most such metals had no gap in HSE06 either."], "caution": "Some of these results are doubtful; see the notes after them.", "values": {"magnetic_order": "antiferromagnetic", "kind_of_order_is_decided_in_this_method": true, "net_moment_μB_per_formula_unit": 0.0, "site_moments_μB": {"Cr": [1.94, -1.94], "S1": [0.06, -0.06], "S2": [0.06, -0.06]}, "with_spin_orbit": {"sizes_of_spin_moments_μB": {"Cr": 1.94}}, "without_it_on_the_same_k_points": {"sizes_of_spin_moments_μB": {"Cr": 1.94}}, "list_of_orders_from_another_structure_or_filling": [{"order": "the ground state's order (spins opposed in 2/3 of the Cr–Cr pairs at 3.26 Å, 1/3 at 5.65 Å and none at 19.09 Å)", "energy_meV_per_magnetic_atom": -141}, {"order": "spins opposed in 2/3 of the Cr–Cr pairs at 3.26 Å, 2/3 at 5.65 Å and none at 19.09 Å", "energy_meV_per_magnetic_atom": -140}, {"order": "parallel spins", "energy_meV_per_magnetic_atom": 0}, {"order": "spins opposed in none of the Cr–Cr pairs at 3.26 Å, none at 5.65 Å and all at 19.09 Å", "energy_meV_per_magnetic_atom": 0.2}]}, "structure": {"cell": {"a": 19.093, "b": 3.265, "c": 5.65, "beta": 95.67}, "sites": [["Cr", "2a", 0, 0.2468, 0], ["W", "2a", 0.326, 0.25, 0.7767], ["W", "2a", 0.672, 0.25, 0.5588], ["Se", "2a", 0.2377, 0.2499, 0.4138], ["Se", "2a", 0.4142, 0.25, 0.4727], ["Se", "2a", 0.5838, 0.25, 0.8627], ["Se", "2a", 0.7604, 0.2499, 0.9217], ["S", "2a", 0.0747, 0.2537, 0.6917], ["S", "2a", 0.9252, 0.2535, 0.6417]], "relaxed_in": "r²SCAN+rVV10", "starting_structure": "a calculated one from the Alexandria database"}, "ground_state": {"method": "r²SCAN+rVV10", "program": "dft", "energy_above_hull_meV_per_atom": 111}, "notes_on_the_results": {"notes": ["By their coarse meshes of k-points, the list's energies can be several meV off.", "The runs in the list of orders had another structure, spin state or filling of the orbitals than the ground state, so their energies don't measure the coupling of its spins.", "The crystal's structure is within 0.1 Å of space group R3m.", "The crystal's relaxation began in space group P3m1 with 9 atoms in the primitive cell, and didn't keep that symmetry.", "Spins are opposed in 2/3 of the Cr–Cr pairs at 3.26 Å. The spins form (010) layers 1.7 Å apart, two up and two down.", "This is the lowest state found from 20 collinear starts. The list's distances and energies, per Cr, are from rougher runs with fewer k-points, on one structure from earlier in the search, far from the final one. With the two compared states relaxed and with the full k-points, this state lies 129 meV per Cr below parallel spins.", "Parallel spins gain 86 meV per Cr on leaving the crystal's symmetry, under which the electrons share a degenerate level's orbitals equally. That comes from filling some of those orbitals rather than others, together with the distortion, and mostly from the filling if the atoms hardly move. The comparison of the orders allows for it.", "The ground state's Fermi level lies about 0.7 eV below a gap of about 0.6 eV, with 4 holes between them for every 36 atoms."]}}